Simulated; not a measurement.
{"formula": "BaMg8Zn4", "space_group": "I4/mmm", "property": "plasma frequency and Fermi velocity", "method": {"name": "r²SCAN", "program": "The DFT code and BoltzTraP2 26.3.1", "known_error": "In our tests on 28 metals, its plasma frequencies missed the measured ones by 13% in the median and were mostly too high, most of all in the magnets Fe and FeSn, at 1.7 and 2.6 times the measured."}, "notes": ["BoltzTraP2 interpolated the bands from 1292 irreducible k-points. The sums over the Fermi surface are at 300 K, without spin–orbit coupling. The plasma frequency is Drude's, unscreened. All electrons are taken to have one mean free path λ, which isn't calculated. Correlations that make electrons heavier are left out."], "values": {"plasma_frequency_eV": 4.34, "rms_fermi_velocity_1e5_m_per_s": 6.45, "resistivity_times_mean_free_path_1e-16_ohm_m2": 18.4, "lowest_plasma_frequency_eV": 3.72, "highest_plasma_frequency_eV": 5.37, "resistivity_times_mean_free_path_along_best_axis_1e-16_ohm_m2": 12.9, "resistivity_times_mean_free_path_along_worst_axis_1e-16_ohm_m2": 23.4}, "structure": {"cell": {"a": 10.011, "c": 5.53}, "sites": [["Ba", "2a", 0, 0, 0], ["Mg", "8i", 0.3521, 0, 0], ["Mg", "8j", 0.2786, 0.5, 0], ["Zn", "8f", 0.25, 0.25, 0.25]], "relaxed_in": "r²SCAN", "starting_structure": "a calculated one from the Alexandria database"}, "ground_state": {"method": "r²SCAN", "program": "dft", "energy_above_hull_meV_per_atom": 27, "magnetic_order": "none"}, "notes_on_the_results": {"notes": ["The plasma frequency is 3.72 eV in the ab plane and 5.37 along c, with a root mean square of 4.34. On their own k-mesh, these sums have 0.37 states per eV and atom at the Fermi level.", "The resistivity times λ is 23.4 × 10⁻¹⁶ Ω m² in the ab plane and 12.9 along c, with a harmonic mean of 18.4."]}, "run_times": {"this_property": ["r²SCAN single point with band energies (13 atoms, 160 k-points, bands at 42 k-points): 21 s on 4 vCPUs (AMD EPYC).", "r²SCAN single point with band energies, 8 runs (13 atoms, 160 k-points): from 12 s (bands at 84 k-points) to 38 s (bands at 1,292 k-points) on 16 vCPUs (AMD EPYC), summing to 3.2 min.", "BoltzTraP2, band interpolation and Boltzmann transport, 5 runs (13 atoms, 7 bands): from 5 s (42 irreducible k-points) to 18 s (1,292 irreducible k-points) on 4 vCPUs (AMD EPYC), summing to 46 s.", "Together these used 56 vCPU-minutes."]}}